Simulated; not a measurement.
{"formula": "Zr3Tc2Au", "space_group": "P4/mmm", "property": "orbital make-up of the electronic states", "method": {"name": "r²SCAN, with Löwdin's projections of the states", "program": "our DFT code", "known_error": "In our tests on 61 crystals, our DFT code and VASP agreed within 0.05 eV on a centre and 1 point on a share nine times in ten, but another choice of orbitals often changes a share by 10 to 60% of itself, and typically moves a centre by 0.1 eV, or by 0.3 for an early metal's d and 0.7 for a metal's p."}, "notes": ["Our DFT code projects the states on free atoms' orbitals, made orthogonal by Löwdin's method, and our own script averages over energy, so counts and shares are approximate.", "A shell's centre is the mean energy of the middle 80% of its filled states, over all its element's atoms, and its marks are the means around their 10% and 90% points. Its count includes its share of the bonds, so a formally empty shell has one too.", "Energies are from the Fermi level, and states are counted down to −12 eV, or −17 for Zr 4d. A shell may have gaps between its marks, so its centre is a mean and needn't be a level. Weight in a distant band can pull a mark far out, and the centre too.", "Densities of states are of both spins, and are converged to about 5%, except beside narrow peaks and in dips. Those at the Fermi level are averaged over about 0.1 eV, so beside a steep edge they take in its tail.", "The rest of the states lies in shells that aren't named, such as most elements' outer s, or in no orbital, as between the atoms. Most metals' empty p shells aren't projected on, so their neighbours' counts and shares take in part of that weight.", "These states are calculated without spin–orbit coupling, which would split Au 5d."], "structure": {"cell": {"a": 3.329, "c": 9.988}, "sites": [["Zr", "1a", 0, 0, 0], ["Zr", "2g", 0, 0, 0.3176], ["Tc", "2h", 0.5, 0.5, 0.1673], ["Au", "1d", 0.5, 0.5, 0.5]], "relaxed_in": "r²SCAN", "starting_structure": "a calculated one from the Open Quantum Materials Database"}, "values": {"filled_shells": {"Zr 4d": {"electrons_per_atom": 3.0, "centre_eV": -2.31, "lower_mark_eV": -4.8, "upper_mark_eV": -0.6}, "Tc 4d": {"electrons_per_atom": 6.3, "centre_eV": -2.02, "lower_mark_eV": -3.4, "upper_mark_eV": -0.9}, "Au 5d": {"electrons_per_atom": 9.5, "centre_eV": -5.44, "lower_mark_eV": -6.1, "upper_mark_eV": -3.9}}, "states_at_the_fermi_level_per_eV_per_atom": 0.66, "mean_states_per_eV_per_atom_in_ranges_from_the_fermi_level": {"−1.5 to 0 eV": 0.89, "−0.3 to 0 eV": 0.54, "0 to 0.3 eV": 0.75, "0 to 1.5 eV": 0.54}, "shares_at_the_fermi_level_percent": {"Zr 4d": 53, "Tc 4d": 20, "Au 5d": 5, "the rest": 21}, "states_at_the_fermi_level_per_eV_per_atom_of_its_element": {"Zr 4d": 0.7, "Tc 4d": 0.4, "Au 5d": 0.21}}, "ground_state": {"method": "r²SCAN", "program": "our DFT code", "energy_above_hull_meV_per_atom": 0, "magnetic_order": "none"}, "notes_on_the_results": {"notes": ["Within 1.5 eV of the Fermi level the density of states, per eV and atom and averaged over about 0.1 eV, is highest (1.63) at the lower end of that range. Within 1.5 eV of the Fermi level it is lowest (0.32) at +1.25 eV."]}, "run_times": {"this_property": ["Our DFT code, r²SCAN single point with density of states (6 atoms, 484 k-points, 2,800-point k-mesh for the density of states): 61 s on 4 vCPUs (Intel Xeon)."]}}